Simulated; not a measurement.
{"formula": "K2Mo3As4O20", "space_group": "C2/c", "property": "refractive index and optical absorption", "method": {"name": "r²SCAN by independent particles, moved to HSE06's gap, without excitons, local fields, phonons or spin–orbit coupling", "program": "dft", "known_error": "In our tests on 54 crystals with direct gaps over 1.2 eV, it missed the refractive index measured below the gap by 3% on average, while Abbe numbers were about a quarter too high, and absorption near the edge was often only half the measured."}, "notes": ["The onsets share the error of HSE06's gap. In our tests on 35 oxides of early transition metals to which it gave over 4 eV, HSE06's gap was always wider than the measured one, mostly an edge of absorption, by 1.0 eV on average.", "Coordinates of k are in the reciprocal axes of the conventional cell.", "The remaining notes are on the crystal's structure and ground state.", "In a wide-gap oxide of Ti, V, Nb, Ta, Mo or W, the gap in r²SCAN is typically 0 to 15% below the measured edge of absorption, by our tests."], "structure": {"cell": {"a": 17.553, "b": 8.928, "c": 12.042, "beta": 112.94}, "sites": [["K", "8f", 0.0974, 0.25, 0.1041], ["Mo", "4e", 0, 0.9249, 0.25], ["Mo", "8f", 0.1674, 0.4982, 0.8609], ["As", "8f", 0.1407, 0.1524, 0.4611], ["As", "8f", 0.1814, 0.1563, 0.7321], ["O", "8f", 0.0337, 0.1944, 0.8686], ["O", "8f", 0.042, 0.1155, 0.3756], ["O", "8f", 0.0796, 0.4905, 0.2351], ["O", "8f", 0.1092, 0.0322, 0.7361], ["O", "8f", 0.1337, 0.4623, 0.9719], ["O", "8f", 0.1382, 0.2436, 0.5911], ["O", "8f", 0.1786, 0.2769, 0.3903], ["O", "8f", 0.2005, 0.0028, 0.5115], ["O", "8f", 0.2003, 0.2913, 0.8362], ["O", "8f", 0.2314, 0.4319, 0.244]], "relaxed_in": "r²SCAN", "starting_structure": "a measured one from the Crystallography Open Database"}, "values": {"refractive_index_at_long_wavelengths": 1.84, "electronic_permittivity": 3.39, "refractive_index_at_589_nm": 1.88, "refractive_index_at_589_nm_by_polarisation": {"along b": 1.82, "along a": 1.84, "perpendicular to the ab plane": 1.97}, "birefringence_at_long_wavelengths": 0.137, "birefringence_at_589_nm": 0.149, "abbe_number": 30, "onset_of_direct_absorption_at_1_per_μm_eV": 4.47, "onset_above_band_gap_eV": 0.14, "onset_of_direct_absorption_at_10_per_μm_eV": 5.25, "direct_absorption_at_589_nm_per_μm": 0, "efficiency_of_an_ideal_solar_cell_0.5_μm_thick_by_direct_absorption_percent": 0.0}, "ground_state": {"method": "r²SCAN", "program": "dft", "energy_above_hull_meV_per_atom": 7, "magnetic_order": "none"}, "notes_on_the_results": {"notes": ["Every transition is moved up by 1.21 eV, which makes the least direct gap 4.35 eV, as in HSE06. That is also its band gap, to within 0.02 eV.", "The transition across r²SCAN's least direct gap, at the zone-boundary point k = (1, 0, 0), is forbidden or nearly so: its Kane energy 2|p|²/m is under 0.01 eV. The first transition at that point whose mean Kane energy is 1 eV or more lies 1.58 eV higher.", "Some polarisation reaches 1 per μm at 4.45 eV, and at 4.86 eV all of them do, a spread of 0.41 eV. The first polarisation lies along b and the last along b, 0° apart. In between, the strongest absorption falls back to 1.0 per μm, at 4.72 eV.", "Up to 11 eV, the mean ε₂, smoothed by 0.1 eV, has peaks of 4.9 at 6.5 eV and 2.9 at 8.6 eV."]}, "run_times": {"this_property": ["HSE06 single point with band energies (58 atoms, 12 k-points, bands at 6 k-points): 2.2 min on 32 vCPUs (Intel Xeon).", "r²SCAN single point with independent-particle optics (58 atoms, 30 k-points, 451 bands, k·p interpolation between the k-points): 2.4 min on 16 vCPUs (Intel Xeon).", "r²SCAN single point with independent-particle optics (58 atoms, 30 k-points, 1 k-point for the optics, 123 empty bands): 80 s on 16 vCPUs (Intel Xeon).", "Together these used 2.2 vCPU-hours."]}}